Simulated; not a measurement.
{"series": "Ir(cyclo[CCHCHCHCH])*, on the clean faces of conductors", "what_changes": "the face", "about": "These values are gathered from the members' own records, and the series may have further members that aren't given here. A pair of members is compared in the methods that have both. The methods disagree on it if two put it in opposite orders, each by more than any stated margin, and it's otherwise too close to tell if one is within that margin. Signs are counted likewise. A percentage is null where the mean size is within the margin. Agreement between methods doesn't show that they're right.", "quantities": [{"quantity": "the energy of Ir(solid) + 5 CH4(g) → Ir(cyclo[CCHCHCHCH])* + 8 H2(g), in eV", "methods_and_checks": ["Plane-wave PAW DFT. rev-vdW-DF2 made the structures and vibrations, from starts that learned potentials proposed, and r²SCAN+rVV10, optB88-vdW and RPBE are single points on those structures. optB88-vdW is close kin to rev-vdW-DF2, so their agreement shows little, and RPBE has no dispersion, so it binds large fragments too weakly. A star marks what is adsorbed. Each fragment is alone in its cell on a clean face, where a film that grows is crowded and rough. Energies are electronic, with no zero-point energy unless they say so. Against 9 binding energies of H, O and small molecules on Ru, Rh and Ir, derived from measurements, the mean absolute error was 0.33 eV (29% of the mean size) in rev-vdW-DF2, 0.49 (43%) in r²SCAN+rVV10, 0.33 (29%) in optB88-vdW and 0.29 (25%) in RPBE. In rev-vdW-DF2, all of them were too strong. RPBE's error is mostly that of NH₃ and two alkanes, which it binds too weakly or not at all. In rev-vdW-DF2, 7 differences between them of over 0.2 eV (0.61 on average) were 25% off, and 100% had the right sign. So rev-vdW-DF2 missed our pass mark (0.2 eV and 25%, with differences under 50% off and 85% right in sign). Trends between faces are barely tested. No measured case had a halogen, a precursor or a large ligand, or was on Mo or a compound. In all 26 whole reactions that were checked against tabulated enthalpies (of metal halides, carbonyls and RuO₄), all four methods put the way from the gaseous precursor to the film too far uphill, by a mean 1.6 to 1.9 eV a molecule (47% to 57% of the mean size). Their spread doesn't show this error, and how it's shared among the steps is unknown."], "members": [{"member": "Ir(100)", "note": "It has a ring that lies on the slab, and holds its Ir by only one carbon, so it's well on the way to splitting.", "rev-vdW-DF2": 4.71, "r²SCAN+rVV10": 5.16, "optB88-vdW": 4.78, "RPBE": 6.49}, {"member": "Ir(111)", "note": "It has a ring that lies on the slab, and holds its Ir by only one carbon, so it's well on the way to splitting.", "rev-vdW-DF2": 6.04, "r²SCAN+rVV10": 6.57, "optB88-vdW": 6.1, "RPBE": 7.84}, {"member": "Ir(211)", "note": "It has a ring that lies on the slab, and holds its Ir by only one carbon, so it's well on the way to splitting.", "rev-vdW-DF2": 4.28, "r²SCAN+rVV10": 4.71, "optB88-vdW": 4.42, "RPBE": 5.99}, {"member": "IrAl(110)", "rev-vdW-DF2": 6.22, "r²SCAN+rVV10": 6.82, "optB88-vdW": 6.25, "RPBE": 7.44}, {"member": "IrSi(011)", "rev-vdW-DF2": 5.6, "r²SCAN+rVV10": 6.14, "optB88-vdW": 5.67, "RPBE": 6.91}], "agreement": {"margin": 0.05, "all methods but RPBE": {"on_each_member's_sign": {"agree": 5, "disagree": 0}, "on_each_pair's_order": {"agree": 10, "disagree": 0}}, "all methods": {"on_each_member's_sign": {"agree": 5, "disagree": 0}, "on_each_pair's_order": {"agree": 9, "disagree": 1}}, "r²SCAN+rVV10 against rev-vdW-DF2": {"on_each_member's_sign": {"agree": 5, "disagree": 0}, "on_each_pair's_order": {"agree": 10, "disagree": 0}, "mean_difference": 0.51, "mean_absolute_difference_as_percent_of_the_mean_size": 9.5, "mean_absolute_difference_in_changes_between_members_as_percent_of_their_mean_size": 8.3}, "optB88-vdW against rev-vdW-DF2": {"on_each_member's_sign": {"agree": 5, "disagree": 0}, "on_each_pair's_order": {"agree": 10, "disagree": 0}, "mean_difference": 0.074, "mean_absolute_difference_as_percent_of_the_mean_size": 1.4, "mean_absolute_difference_in_changes_between_members_as_percent_of_their_mean_size": 4.4}, "RPBE against rev-vdW-DF2": {"on_each_member's_sign": {"agree": 5, "disagree": 0}, "on_each_pair's_order": {"agree": 9, "disagree": 1}, "mean_difference": 1.56, "mean_absolute_difference_as_percent_of_the_mean_size": 29.1, "mean_absolute_difference_in_changes_between_members_as_percent_of_their_mean_size": 31.3}}}]}